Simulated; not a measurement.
{"formula": "K3CaHg2F9", "space_group": "P-3m1", "property": "refractive index and optical absorption", "method": {"name": "r²SCAN by independent particles, moved to HSE06's gap, without excitons, local fields, phonons or spin–orbit coupling", "program": "dft", "known_error": "In our tests on 54 crystals with direct gaps over 1.2 eV, it missed the refractive index measured below the gap by 3% on average, while Abbe numbers were about a quarter too high, and absorption near the edge was often only half the measured."}, "notes": ["If p, d or f levels of Hg form a band edge, spin–orbit coupling mixes them, which can brighten a weak or forbidden transition, though not one that parity forbids, and can shrink the spread between polarisations.", "The onsets share the error of HSE06's gap. In our tests on 150 semiconductors to which it gave 1 to 4 eV, HSE06 missed the measured gap by 0.3 eV on average, and was up to about 1 eV too narrow in ionic ones.", "The remaining notes are on the crystal's structure and ground state.", "The gap of a halide in r²SCAN is typically 25 to 35% too narrow, by our tests.", "With spin–orbit coupling a gap in r²SCAN is usually too narrow, so it needn't be nearer the real one than the gap without."], "caution": "Some of these results are doubtful; see the notes after them.", "values": {"refractive_index_at_long_wavelengths": 1.51, "electronic_permittivity": 2.27, "refractive_index_at_589_nm": 1.52, "refractive_index_at_589_nm_by_polarisation": {"across c": 1.53, "along c": 1.52}, "birefringence_at_long_wavelengths": 0.005, "birefringence_at_589_nm": 0.006, "abbe_number": 41, "onset_of_direct_absorption_at_1_per_μm_eV": 4.31, "onset_above_band_gap_eV": 0.35, "onset_of_direct_absorption_at_10_per_μm_eV": 6.05, "direct_absorption_at_589_nm_per_μm": 0, "efficiency_of_an_ideal_solar_cell_0.5_μm_thick_by_direct_absorption_percent": 0.0}, "structure": {"cell": {"a": 6.347, "c": 7.788}, "sites": [["K", "1a", 0, 0, 0], ["K", "2d", "1/3", "2/3", 0.2781], ["Ca", "1b", 0, 0, 0.5], ["Hg", "2d", "1/3", "2/3", 0.8211], ["F", "3e", 0.5, 0, 0], ["F", "6i", 0.1571, 0.8429, 0.6763]], "relaxed_in": "r²SCAN", "starting_structure": "a calculated one from the Alexandria database"}, "ground_state": {"method": "r²SCAN", "program": "dft", "energy_above_hull_meV_per_atom": 54, "magnetic_order": "none"}, "notes_on_the_results": {"notes": ["Every transition is moved up by 1.27 eV, which makes the least direct gap 3.96 eV, as in HSE06. That is also its band gap.", "The transition across r²SCAN's least direct gap, at Γ, is weak: its Kane energy 2|p|²/m is 0.16 eV, as a mean over polarisations (0.24 across c and 0.00 along c). That is summed over the 2 transitions within about 0.03 eV of the lowest. The first transition at that point whose mean Kane energy is 1 eV or more lies 2.12 eV higher.", "Direct absorption that is under 1 per μm, but can still matter in a thick piece, begins at the least direct gap of 3.96 eV.", "Some polarisation reaches 1 per μm at 4.19 eV, and at 5.36 eV all of them do, a spread of 1.17 eV. By axis, it is first reached at 4.19 eV across c and 5.36 eV along c.", "Up to 11 eV, the mean ε₂, smoothed by 0.1 eV, has peaks of 1.6 at 6.5 eV, 1.7 at 7.3 eV and 0.93 at 8.4 eV.", "Spin–orbit coupling, which is left out, narrows the least direct gap by 0.13 eV, and may move the onsets by as much."]}, "run_times": {"this_property": ["HSE06 single point with band energies (15 atoms, 36 k-points, bands at 3 k-points): 41 s on 16 vCPUs (Intel Xeon).", "r²SCAN single point with independent-particle optics (15 atoms, 100 k-points, 129 bands, k·p interpolation between the k-points): 54 s on 4 vCPUs (Intel Xeon).", "r²SCAN single point with independent-particle optics (15 atoms, 100 k-points, 1 k-point for the optics, 32 empty bands): 32 s on 4 vCPUs (Intel Xeon).", "Together these used 17 vCPU-minutes."]}}